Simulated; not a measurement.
{"step": "MoO2(NH2)Br2* → MoO2(HBr)(NH)Br*", "face": "β-Mo₂N(001)", "about": "Part of a network of reactions for the thermal atomic layer deposition of Mo2N on itself. The slab was cut from the crystal at rev-vdW-DF2's lattice (a = 4.244, c = 7.987 Å), and is 10.3 Å thick, with its lowest 67% of atoms held and Mo and N outermost. In rev-vdW-DF2 it had the lowest surface energy of 12 endings with the film's own formula, of 8 low-index faces that aren't polar, each in its smallest cell. In rev-vdW-DF2's tests of this slab with Cl, CO and an adatom, a finer k-mesh than the energies' moved an energy of adsorption by up to 0.03 eV (1.3%), a wider cell (where the site was the same) by 0.01 eV (0.4%), and more held layers by 0.01 eV (0.6%), where the percentages are of those energies' mean size. In rev-vdW-DF2 3.5% of the bulk crystal's phonon modes are imaginary, down to 125i cm⁻¹, so it may distort, though this slab didn't. By that functional's static energies this ending would take up more N wherever the film is stable, so a lone fragment here binds to a face that would probably be partly covered. Vibrations are taken on a rigid slab, so by the reduced mass the stretch of a bond to one of its N, other than H's, can be a quarter or more too low. The film is taken to be this form of the crystal, though it may grow in another, or be amorphous.", "method": "Plane-wave PAW DFT in our DFT code. rev-vdW-DF2 made the structures and vibrations, from starts that learned potentials proposed, and r²SCAN+rVV10, optB88-vdW and RPBE are single points on those structures. optB88-vdW is close kin to rev-vdW-DF2, so their agreement shows little, and RPBE has no dispersion, so it binds large fragments too weakly. A star marks what is adsorbed. Each fragment is alone in its cell on a clean face, where a film that grows is crowded and rough. Energies are electronic, with no zero-point energy unless they say so. The slab is Mo72N36, with its lowest 72 atoms held, in a cell of 1.08 nm² by 27.5 Å, with a dipole correction. Its k-mesh is 2×2 shifted for structures and 3×3 shifted for energies, which are extrapolated from a Gaussian smearing of 0.2 eV. Each energy had a search for lower electronic states. rev-vdW-DF2's also tested for a magnet, and the other methods have spin only where it found one. Wavenumbers are with the slab held still, so by the reduced mass the stretch of a bond to one of its atoms is too low, by up to about half where that atom is much the lighter. Reactants and products are each at their lowest found, and apart, from runs that aren't among those timed here. Atoms count as bonded within 1.22 times the sum of their covalent radii plus 0.1 Å, and hollows of different stacking aren't told apart.", "search": "The learned potential PET-MAD began 36 scans and 80 guesses with the bonds half made, and refined the lowest, which it also tried at 24 other places. Another learned potential climbed from 32 copies of the lowest tops. DFT tried 2 of the lowest paths, and a lower one may exist. Moves between sites and conformers are taken to be faster than the step. One calculator jumped between all these structures, which is the likely cause of any warning on its trajectory's energy.", "known_errors": ["Against 15 barriers of small molecules on Ru, Rh, Ir and NiAl, derived from measurements (three are those of functionals that match molecular beams, one of them RPBE), the mean absolute error was 0.41 eV (46% of the mean size) in rev-vdW-DF2, 0.50 (55%) in r²SCAN+rVV10, 0.35 (39%) in optB88-vdW and 0.16 (18%) in RPBE. On average rev-vdW-DF2 put the 7 from the gas 0.56 eV (77%) too low, the 5 splittings on the surface 0.29 eV (31%) too low and the 3 recombinations 0.28 eV (22%) too high. In rev-vdW-DF2, 29 differences between them of over 0.2 eV (0.87 on average) were 58% off, and 86% had the right sign. So rev-vdW-DF2 missed our pass mark (0.2 eV and 25%, with differences under 50% off and 85% right in sign). RPBE met it. Trends between faces are barely tested. No measured case had a halogen, a precursor or a large ligand, or was on Mo or a silicide.", "In all 26 whole reactions that were checked against tabulated enthalpies (of metal halides, carbonyls and RuO₄), all four methods put the way from the gaseous precursor to the film too far uphill, by a mean 1.6 to 1.9 eV a molecule (47% to 57% of the mean size). Their spread doesn't show this error, and how it's shared among the steps is unknown.", "A random 162 steps were searched again on PET-MAD alone, about three times as hard and from another seed. In rev-vdW-DF2 its top was over 0.1 eV lower (about 14% of a typical barrier) in 24, and that much higher in 11. Only 10 of the lower ones were converged saddles that lead to the products, and those were at most 0.5 eV lower.", "As a test of the program alone, VASP made r²SCAN+rVV10 single points on the same structures for 1099 steps of smaller fragments without spin. Its barriers differed from our DFT code's by a mean 0.004 eV (0.6% of their mean size), and by at most 0.03."], "outcome": "The top is a saddle that was converged on DFT's forces, with a negative curvature along its mode. DFT relaxations from its two sides gave the structures before and after it. Those could stop at 0.05 eV/Å, so either may be a shelf and no true minimum.", "top_above_the_reactants_eV": {"rev-vdW-DF2": 1.54, "r²SCAN+rVV10": 1.66, "optB88-vdW": 1.56, "RPBE": 1.54, "range": "0.12 eV, 8% of their mean size (0.12 eV without RPBE)"}, "reaction_energy_eV": {"rev-vdW-DF2": 1.45, "r²SCAN+rVV10": 1.58, "optB88-vdW": 1.48, "RPBE": 1.47, "range": "0.13 eV, 9% of their mean size (0.13 eV without RPBE)", "signs": "agree"}, "rates": {"about": "By transition-state theory, at kT/h over the highest in free energy of the top and the two sides, with no tunnelling, diffusion or count of equivalent paths. Where two fragments meet, a constant is per site, and is to be multiplied by both coverages. The adsorbate's atoms vibrate harmonically on a rigid slab, with imaginary modes and those under 50 cm⁻¹ raised to that, which understates the entropy of what is loosely bound.", "°C": [200, 300, 400], "forward": {"rev-vdW-DF2_zero_point_change_to_the_top_eV": -0.18, "rev-vdW-DF2_prefactor_over_the_top_at_300_°C_per_s": "1.3e+13", "log10_rate_constant_per_s": {"rev-vdW-DF2": [-1.4, 1.2, 3.0], "r²SCAN+rVV10": [-2.7, 0.1, 2.1], "optB88-vdW": [-1.7, 0.9, 2.8], "RPBE": [-1.5, 1.1, 3.0], "range": [1.3, 1.1, 0.9], "range_without_RPBE": [1.3, 1.1, 0.9]}}, "backward": {"rev-vdW-DF2_zero_point_change_to_the_top_eV": -0.02, "rev-vdW-DF2_prefactor_over_the_top_at_300_°C_per_s": "2.6e+12", "log10_rate_constant_per_s": {"rev-vdW-DF2": [11.7, 11.9, 11.9], "r²SCAN+rVV10": [11.7, 11.9, 12.0], "optB88-vdW": [11.7, 11.8, 11.9], "RPBE": [11.9, 12.0, 12.1], "range": [0.2, 0.2, 0.2], "range_without_RPBE": [0.0, 0.1, 0.1]}}}, "in_rev-vdW-DF2": {"apart": {"MoO2(NH2)Br2*": "Mo to 4 Mo; Br to 1 Mo; N to 1 Mo; O to 1 Mo (×2)", "MoO2(HBr)(NH)Br*": "Mo to 4 Mo; Br to 1 Mo; N to 1 Mo; O to 1 Mo (×2)"}, "along_the_path": {"before": {"eV_against_the_top_on_the_structures_mesh": -1.53, "parting_N4–H5_Å": 1.02, "forming_Br3–H5_Å": 3.17, "bonded": "Mo to 4 Mo; Br to 1 Mo; N to 1 Mo; O to 1 Mo (×2)"}, "top": {"eV_against_the_top_on_the_structures_mesh": 0.0, "parting_N4–H5_Å": 2.1, "forming_Br3–H5_Å": 1.47, "bonded": "Mo to 4 Mo; Br to 1 Mo; N to 1 Mo; O to 1 Mo (×2)"}, "after": {"eV_against_the_top_on_the_structures_mesh": -0.09, "parting_N4–H5_Å": 3.67, "forming_Br3–H5_Å": 1.44, "bonded": "Mo to 4 Mo; Br to 1 Mo; N to 1 Mo; O to 1 Mo (×2)"}}, "at_the_top": {"bonds_to_the_slab_Å": {"Mo1–Mo(s)": [2.73, 2.73, 2.74, 3.06], "Br2–Mo(s)": [2.6], "N4–Mo(s)": [2.0], "O7–Mo(s)": [1.97], "O8–Mo(s)": [1.92]}, "own_bonds_Å": {"Mo1–Br2": 2.8, "Mo1–Br3": 2.99, "Mo1–N4": 1.99, "Br3–H5": 1.47, "N4–H6": 1.02, "Mo1–O7": 1.85, "Mo1–O8": 1.94}, "bader_charge_e": -1.69, "bader_charges_e": {"Mo1": 1.54, "Br2": -0.51, "Br3": -0.16, "N4": -1.19, "H5": 0.19, "H6": 0.36, "O7": -0.94, "O8": -0.98}, "work_function_eV": {"clean": 4.15, "with_it": 4.47}, "d_band_centre_of_the_bonded_atoms_when_clean_eV": -0.3, "largest_move_of_a_slab_atom_Å": 0.19, "wavenumbers_cm-1": "109i 33 48 75 82 101 134 144 161 235 239 259 309 367 409 433 477 529 629 655 671 824 2183 3384", "structure_Å": "Mo1 0.00 0.00 1.72; Br2 -1.93 -1.95 2.27; Br3 0.03 0.55 4.65; N4 -1.60 1.18 1.89; H5 -0.68 1.46 3.75; H6 -2.43 1.20 2.48; O7 1.32 1.30 1.71; O8 1.16 -1.55 1.81; Mo(s) 1.33 1.34 -0.26; Mo(s) -1.64 -1.62 -0.29; Mo(s) 1.28 -1.58 -0.11; Mo(s) -1.59 1.30 -0.11"}}, "run_times": ["a search for a fragment's poses with the learned potential PET-MAD (116 atoms): 1,817 s on 16 vCPUs (AMD EPYC).", "a search for a step's saddles with the learned potential PET-MAD (116 atoms): 4,085 s on 16 vCPUs (AMD EPYC).", "rev-vdW-DF2 search for a saddle and its ends in our DFT code, with the learned potential PET-MAD choosing the steps, 2 runs (116 atoms): 1,556 to 5,345 s each on 16 vCPUs (Intel Xeon).", "rev-vdW-DF2 relaxation of a slab in our DFT code (108 atoms): 56 s on 16 vCPUs (AMD EPYC).", "rev-vdW-DF2 single point on a slab in our DFT code, with a search for lower electronic states, 3 runs (108 to 116 atoms): 31 to 1,487 s each on 16 vCPUs (AMD EPYC, Intel Xeon).", "r²SCAN+rVV10 single point on a slab in our DFT code, with a search for lower electronic states, 2 runs (108 to 116 atoms): 227 to 324 s each on 16 vCPUs (AMD EPYC, Intel Xeon).", "optB88-vdW single point on a slab in our DFT code, with a search for lower electronic states, 2 runs (108 to 116 atoms): 95 to 270 s each on 16 vCPUs (Intel Xeon).", "RPBE single point on a slab in our DFT code, with a search for lower electronic states, 2 runs (108 to 116 atoms): 122 to 129 s each on 16 vCPUs (Intel Xeon).", "searches for saddles and their ends with a learned potential, and not DFT (116 atoms): 30 s on one shared H100.", "rev-vdW-DF2 force constants of an adsorbate by finite differences in our DFT code, 2 runs (116 atoms): 557 to 637 s each on 16 vCPUs (AMD EPYC, Intel Xeon)."]}